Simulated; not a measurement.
{"series": "Core levels after a step on several surfaces: first AlMe₂Cl monomer binds at X–H and loses Me as CH₄; and in this step H₂O replaces the grafted group's Me with OH, releasing CH₄", "what_changes": "the surface", "about": "These values are gathered from the members' own records, and the series may have further members that aren't given here. A pair of members is compared in the methods that have both. The methods disagree on it if two put it in opposite orders, each by more than any stated margin, and it's otherwise too close to tell if one is within that margin. Signs are counted likewise. A percentage is null where the mean size is within the margin. Agreement between methods doesn't show that they're right.", "quantities": [{"quantity": "Al 2p3/2 binding energy from the clean face's vacuum level, in eV", "methods_and_checks": ["Plane-wave PAW DFT in VASP 6.6.1, as the difference of total energies with and without a core hole, corrected on a surface for the hole's periodic images. Each functional takes the same structure, which r²SCAN+rVV10 in our DFT code relaxed, mostly from a learned potential's proposal. Each element's binding energies are tied to one measured line, so the functionals' agreement on their size shows little, and it's their changes between members that test them. The runs have a frozen core, and on our test molecules r²SCAN's 2p shifts of Al, Si, P and S were on average 6 to 7% larger than all-electron PySCF's, by up to 0.6 eV, and some metals' were off by as large a share or more. A small shift whose initial- and final-state parts nearly cancel can be off by a larger one. A member with unlike atoms of an element gives the sort that its note names. Unless the quantity names an element, that atom can be of another element from one member to the next, as the one that binds comes first. Outside metals each face has its own zero, its vacuum level, so a change of binding energy between faces includes that of their potentials, and spectra wouldn't show it as it stands. Members can differ in their site and coverage, and their own records have the known errors."], "members": [{"member": "amorphous InGaZnO₄ with 6.9 OH per nm²", "note": "2p3/2 of Al in AlClHO, bonded to O and Cl, and to 2 O of the surface; its own record has a doubt; its sort is unchecked against measurements", "r²SCAN": 79.24, "HSE06": 79.24, "PBEsol": 79.01}, {"member": "hydroxylated hexagonal La₂O₃(0001), with 10.0 OH per nm²", "note": "2p3/2 of Al in AlClHO, bonded to O and Cl, and to 2 O of the surface; its own record has a doubt; its sort is unchecked against measurements. Its energy was slow to settle, as La₂O₃'s is without a hole too.", "r²SCAN": 77.47, "HSE06": 77.42, "PBEsol": 77.28}, {"member": "hydroxylated monoclinic HfO₂(-111), with 2.3 terminal OH and 2.3 bridging OH per nm²", "note": "2p3/2 of Al in AlClHO, bonded to O and Cl, and to 2 O of the surface; its sort is unchecked against measurements", "r²SCAN": 79.59, "HSE06": 79.57, "PBEsol": 79.37}], "agreement": {"margin": 0.1, "all methods": {"on_each_member's_sign": {"agree": 3, "disagree": 0}, "on_each_pair's_order": {"agree": 3, "disagree": 0}}, "HSE06 against r²SCAN": {"on_each_member's_sign": {"agree": 3, "disagree": 0}, "on_each_pair's_order": {"agree": 3, "disagree": 0}, "mean_difference": -0.0233, "mean_absolute_difference_as_percent_of_the_mean_size": 0.0, "mean_absolute_difference_in_changes_between_members_as_percent_of_their_mean_size": 2.4}, "PBEsol against r²SCAN": {"on_each_member's_sign": {"agree": 3, "disagree": 0}, "on_each_pair's_order": {"agree": 3, "disagree": 0}, "mean_difference": -0.213, "mean_absolute_difference_as_percent_of_the_mean_size": 0.3, "mean_absolute_difference_in_changes_between_members_as_percent_of_their_mean_size": 1.9}}}, {"quantity": "O 1s binding energy from the clean face's vacuum level, in eV", "methods_and_checks": ["Plane-wave PAW DFT in VASP 6.6.1, as the difference of total energies with and without a core hole, corrected on a surface for the hole's periodic images. Each functional takes the same structure, which r²SCAN+rVV10 in our DFT code relaxed, mostly from a learned potential's proposal. Each element's binding energies are tied to one measured line, so the functionals' agreement on their size shows little, and it's their changes between members that test them. The runs have a frozen core, and on our test molecules r²SCAN's 2p shifts of Al, Si, P and S were on average 6 to 7% larger than all-electron PySCF's, by up to 0.6 eV, and some metals' were off by as large a share or more. A small shift whose initial- and final-state parts nearly cancel can be off by a larger one. A member with unlike atoms of an element gives the sort that its note names. Unless the quantity names an element, that atom can be of another element from one member to the next, as the one that binds comes first. Outside metals each face has its own zero, its vacuum level, so a change of binding energy between faces includes that of their potentials, and spectra wouldn't show it as it stands. Members can differ in their site and coverage, and their own records have the known errors."], "members": [{"member": "amorphous InGaZnO₄ with 6.9 OH per nm²", "note": "1s of O in AlClHO, bonded to H and Al, and to Zn of the surface; its own record has a doubt; its sort is unchecked against measurements", "r²SCAN": 537.19, "HSE06": 537.2, "PBEsol": 537.15}, {"member": "hydroxylated hexagonal La₂O₃(0001), with 10.0 OH per nm²", "note": "1s of O in AlClHO, bonded to H and Al; its own record has a doubt; its sort is unchecked against measurements. Its energy was slow to settle, as La₂O₃'s is without a hole too.", "r²SCAN": 535.61, "HSE06": 535.57, "PBEsol": 535.61}, {"member": "hydroxylated monoclinic HfO₂(-111), with 2.3 terminal OH and 2.3 bridging OH per nm²", "note": "1s of O in AlClHO, bonded to H and Al, and to Hf of the surface; its sort is unchecked against measurements", "r²SCAN": 537.61, "HSE06": 537.6, "PBEsol": 537.58}], "agreement": {"margin": 0.1, "all methods": {"on_each_member's_sign": {"agree": 3, "disagree": 0}, "on_each_pair's_order": {"agree": 3, "disagree": 0}}, "HSE06 against r²SCAN": {"on_each_member's_sign": {"agree": 3, "disagree": 0}, "on_each_pair's_order": {"agree": 3, "disagree": 0}, "mean_difference": -0.0133, "mean_absolute_difference_as_percent_of_the_mean_size": 0.0, "mean_absolute_difference_in_changes_between_members_as_percent_of_their_mean_size": 2.5}, "PBEsol against r²SCAN": {"on_each_member's_sign": {"agree": 3, "disagree": 0}, "on_each_pair's_order": {"agree": 3, "disagree": 0}, "mean_difference": -0.0233, "mean_absolute_difference_as_percent_of_the_mean_size": 0.0, "mean_absolute_difference_in_changes_between_members_as_percent_of_their_mean_size": 2.0}}}, {"quantity": "Cl 2p3/2 binding energy from the clean face's vacuum level, in eV", "methods_and_checks": ["Plane-wave PAW DFT in VASP 6.6.1, as the difference of total energies with and without a core hole, corrected on a surface for the hole's periodic images. Each functional takes the same structure, which r²SCAN+rVV10 in our DFT code relaxed, mostly from a learned potential's proposal. Each element's binding energies are tied to one measured line, so the functionals' agreement on their size shows little, and it's their changes between members that test them. The runs have a frozen core, and on our test molecules r²SCAN's 2p shifts of Al, Si, P and S were on average 6 to 7% larger than all-electron PySCF's, by up to 0.6 eV, and some metals' were off by as large a share or more. A small shift whose initial- and final-state parts nearly cancel can be off by a larger one. A member with unlike atoms of an element gives the sort that its note names. Unless the quantity names an element, that atom can be of another element from one member to the next, as the one that binds comes first. Outside metals each face has its own zero, its vacuum level, so a change of binding energy between faces includes that of their potentials, and spectra wouldn't show it as it stands. Members can differ in their site and coverage, and their own records have the known errors."], "members": [{"member": "amorphous InGaZnO₄ with 6.9 OH per nm²", "note": "2p3/2 of Cl in AlClHO, bonded to Al; its own record has a doubt; its sort is unchecked against measurements", "r²SCAN": 204.16, "HSE06": 204.2, "PBEsol": 204.14}, {"member": "hydroxylated hexagonal La₂O₃(0001), with 10.0 OH per nm²", "note": "2p3/2 of Cl in AlClHO, bonded to Al; its own record has a doubt; its sort is unchecked against measurements. Its energy was slow to settle, as La₂O₃'s is without a hole too.", "r²SCAN": 202.98, "HSE06": 202.97, "PBEsol": 202.97}, {"member": "hydroxylated monoclinic HfO₂(-111), with 2.3 terminal OH and 2.3 bridging OH per nm²", "note": "2p3/2 of Cl in AlClHO, bonded to Al; its sort is unchecked against measurements", "r²SCAN": 204.46, "HSE06": 204.48, "PBEsol": 204.46}], "agreement": {"margin": 0.1, "all methods": {"on_each_member's_sign": {"agree": 3, "disagree": 0}, "on_each_pair's_order": {"agree": 3, "disagree": 0}}, "HSE06 against r²SCAN": {"on_each_member's_sign": {"agree": 3, "disagree": 0}, "on_each_pair's_order": {"agree": 3, "disagree": 0}, "mean_difference": 0.0167, "mean_absolute_difference_as_percent_of_the_mean_size": 0.0, "mean_absolute_difference_in_changes_between_members_as_percent_of_their_mean_size": 3.4}, "PBEsol against r²SCAN": {"on_each_member's_sign": {"agree": 3, "disagree": 0}, "on_each_pair's_order": {"agree": 3, "disagree": 0}, "mean_difference": -0.01, "mean_absolute_difference_as_percent_of_the_mean_size": 0.0, "mean_absolute_difference_in_changes_between_members_as_percent_of_their_mean_size": 1.4}}}, {"quantity": "shift from the substrate's own line, of a surface atom that the species has changed, in eV", "methods_and_checks": ["Plane-wave PAW DFT in VASP 6.6.1, as the difference of total energies with and without a core hole, corrected on a surface for the hole's periodic images. Each functional takes the same structure, which r²SCAN+rVV10 in our DFT code relaxed, mostly from a learned potential's proposal. Each element's binding energies are tied to one measured line, so the functionals' agreement on their size shows little, and it's their changes between members that test them. The runs have a frozen core, and on our test molecules r²SCAN's 2p shifts of Al, Si, P and S were on average 6 to 7% larger than all-electron PySCF's, by up to 0.6 eV, and some metals' were off by as large a share or more. A small shift whose initial- and final-state parts nearly cancel can be off by a larger one. A member with unlike atoms of an element gives the sort that its note names. Unless the quantity names an element, that atom can be of another element from one member to the next, as the one that binds comes first. Outside metals each face has its own zero, its vacuum level, so a change of binding energy between faces includes that of their potentials, and spectra wouldn't show it as it stands. Members can differ in their site and coverage, and their own records have the known errors."], "members": [{"member": "amorphous InGaZnO₄ with 6.9 OH per nm²", "note": "1s of surface O bonded to 2 Zn, and to Al of the species; its own record has a doubt; its sort is unchecked against measurements", "r²SCAN": 0.5, "HSE06": 0.5, "PBEsol": 0.52}, {"member": "hydroxylated hexagonal La₂O₃(0001), with 10.0 OH per nm²", "note": "1s of surface O bonded to 3 La, and to Al of the species; its own record has a doubt; its sort is unchecked against measurements. Its energy was slow to settle, as La₂O₃'s is without a hole too.", "r²SCAN": 0.74, "HSE06": 0.76, "PBEsol": 0.65}, {"member": "hydroxylated monoclinic HfO₂(-111), with 2.3 terminal OH and 2.3 bridging OH per nm²", "note": "1s of surface O bonded to 2 Hf, and to Al of the species; its sort is unchecked against measurements", "r²SCAN": 0.1, "HSE06": 0.1, "PBEsol": 0.07}], "agreement": {"margin": 0.1, "all methods": {"on_each_member's_sign": {"agree": 2, "disagree": 0, "too_close_to_tell": 1}, "on_each_pair's_order": {"agree": 3, "disagree": 0}}, "HSE06 against r²SCAN": {"on_each_member's_sign": {"agree": 2, "disagree": 0, "too_close_to_tell": 1}, "on_each_pair's_order": {"agree": 3, "disagree": 0}, "mean_difference": 0.00667, "mean_absolute_difference_as_percent_of_the_mean_size": 1.5, "mean_absolute_difference_in_changes_between_members_as_percent_of_their_mean_size": 3.1}, "PBEsol against r²SCAN": {"on_each_member's_sign": {"agree": 2, "disagree": 0, "too_close_to_tell": 1}, "on_each_pair's_order": {"agree": 3, "disagree": 0}, "mean_difference": -0.0333, "mean_absolute_difference_as_percent_of_the_mean_size": 10.4, "mean_absolute_difference_in_changes_between_members_as_percent_of_their_mean_size": 17.2}}}]}